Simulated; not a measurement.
{"material": "amorphous Al₀.₈Si₀.₂O₁.₆ on Si", "family": "amorphous insulators on silicon, germanium and other cubic channels", "design": {"channel": "Si", "host": "Al", "guest": "Si", "share": 0.2, "nitrogen": 0}, "what": "one cell of amorphous Al₀.₈Si₀.₂O₁.₆", "formula": "Al36O72Si9", "method": "Quenched from the melt with the learned potential PET-MAD, which also gave the vibrations, and relaxed with its cell in r²SCAN (our DFT code). The gap with vibrations is from one snapshot, so its difference from the gap at rest is noisy. A gap is at Γ. It passes over one filled level for every 20 anions, and up to as many empty ones that are spread over fewer than ten atoms. Our DFT code is version 0.2.0, and VASP is version 6.6.1, in our patched build r10. PET-MAD gives forces in two ways, as the gradient of its energy and by a quicker direct prediction, which needn't agree with it. This cell was quenched with the gradient, and the glasses in the method's own check against measurements with the direct forces. The optical permittivity is from r²SCAN in VASP.", "check_against_measurements": {"summary": "This method failed its check, against internal photoemission from one group on 12 channels and photoemission from seven groups on silicon. Between channels, a change in the insulator's conduction edge over the channel's valence edge was 0.68 eV off (root mean square), where 0.5 was allowed and predicting no change gives 0.70. A change of insulator was 0.69 eV off for electrons, against 0.64, and 0.87 for holes, against 0.92. Without silica, both were about twice as far off as predicting no change. Against internal photoemission, the conduction edges of insulators other than silica lay 0.5 eV too low on silicon, on average, and 0.5 eV too high on germanium. Barriers for holes were 0.7 eV too high on average, and Al₂O₃'s and HfO₂'s on silicon 0.9 to 2.3 eV too high. Nine of the alloy channels weren't compared, SiGe among them. The channel's gap, which the barrier for electrons subtracts, is unchecked, as are the density, the permittivity and the bonds.", "properties": {}}, "caveats": ["By our own rule, a cell is partly crystallised if its cations' strongest Bragg peak is over half a perfect crystal's. Glassy ones have 0.15 to 0.4 of it, and some lie between.", "The hybrid's gaps of these glasses can miss those of real films by about 2 eV either way. Silica's is 9.9 eV against a measured 8.9 (Afanas'ev and Stesmans, 2000)."], "quench_ps": 13.8, "partly_crystallised": false, "density_g_cm3": 2.864, "optical_permittivity_zz": 2.6, "gap_ev": {"r2scan": 4.502, "hse06": 5.595, "dielectric_dependent_pbe0": 7.711, "dielectric_dependent_pbe0_with_vibrations": 7.385}, "cations": {"Al": {"anions_around": 4.583, "median_bond_angstrom": 1.809}, "Si": {"anions_around": 4.0, "median_bond_angstrom": 1.627}}, "largest_force_left_ev_angstrom": 0.033, "structure_from_learned_potential": {"lattice_angstrom": [[11.169, 0.0, 0.0], [0.0, 11.169, 0.0], [0.0, 0.0, 11.169]], "sites_fractional": [["O", 0.355, 0.0366, 0.4087], ["Al", 0.9092, 0.4801, 0.0477], ["O", 0.4995, 0.7002, 0.9084], ["O", 0.742, 0.8013, 0.9399], ["Al", 0.6585, 0.6705, 0.9738], ["O", 0.3727, 0.5255, 0.298], ["Al", 0.7718, 0.4188, 0.8615], ["O", 0.7479, 0.0161, 0.4594], ["O", 0.5646, 0.866, 0.0862], ["Al", 0.8099, 0.4568, 0.5436], ["O", 0.2178, 0.7335, 0.261], ["O", 0.4143, 0.8428, 0.7136], ["O", 0.1513, 0.0917, 0.4258], ["O", 0.9613, 0.9806, 0.5615], ["O", 0.4637, 0.7657, 0.2861], ["O", 0.723, 0.5868, 0.5296], ["O", 0.9434, 0.8344, 0.185], ["O", 0.005, 0.443, 0.1601], ["Al", 0.0962, 0.2012, 0.8896], ["Al", 0.9734, 0.4617, 0.3218], ["O", 0.3595, 0.2489, 0.9468], ["O", 0.9733, 0.1818, 0.805], ["O", 0.3342, 0.4584, 0.5585], ["O", 0.8089, 0.9044, 0.6771], ["O", 0.2891, 0.6452, 0.7029], ["Al", 0.0366, 0.6069, 0.5512], ["Si", 0.4295, 0.5908, 0.9783], ["O", 0.1154, 0.7707, 0.6172], ["Al", 0.6574, 0.5818, 0.7003], ["Al", 0.1097, 0.839, 0.1927], ["O", 0.932, 0.034, 0.3128], ["Al", 0.4441, 0.8941, 0.4003], ["O", 0.3828, 0.3229, 0.3903], ["Al", 0.6126, 0.7952, 0.2248], ["Al", 0.6646, 0.9667, 0.9927], ["O", 0.3623, 0.4889, 0.9013], ["O", 0.9157, 0.6416, 0.0553], ["Al", 0.2681, 0.8394, 0.6506], ["O", 0.2318, 0.988, 0.6243], ["Si", 0.8156, 0.0172, 0.5815], ["O", 0.175, 0.9809, 0.1957], ["O", 0.349, 0.9112, 0.9758], ["O", 0.537, 0.2743, 0.6192], ["Al", 0.4508, 0.8495, 0.867], ["O", 0.8931, 0.6092, 0.311], ["Al", 0.6285, 0.4256, 0.118], ["O", 0.6483, 0.7435, 0.7064], ["Al", 0.1043, 0.105, 0.1034], ["O", 0.5788, 0.9347, 0.8535], ["Al", 0.406, 0.3073, 0.551], ["Al", 0.8248, 0.146, 0.8209], ["O", 0.7624, 0.4169, 0.0402], ["O", 0.165, 0.6146, 0.4506], ["O", 0.1348, 0.4146, 0.329], ["O", 0.5627, 0.0906, 0.0441], ["Al", 0.4646, 0.3932, 0.2806], ["Al", 0.5267, 0.7883, 0.6147], ["O", 0.2042, 0.8358, 0.8137], ["O", 0.0812, 0.8459, 0.3781], ["O", 0.9801, 0.7672, 0.8006], ["O", 0.1159, 0.8248, 0.0254], ["O", 0.7231, 0.2703, 0.8282], ["Al", 0.4829, 0.989, 0.1391], ["Si", 0.7255, 0.3176, 0.3477], ["O", 0.7594, 0.4323, 0.691], ["O", 0.3775, 0.1016, 0.1718], ["O", 0.1695, 0.2004, 0.2195], ["Si", 0.3976, 0.5726, 0.6354], ["O", 0.955, 0.4815, 0.4899], ["O", 0.6286, 0.4221, 0.2864], ["Al", 0.6832, 0.2767, 0.66], ["Al", 0.2586, 0.0909, 0.2848], ["Al", 0.1313, 0.3446, 0.1666], ["O", 0.1725, 0.3517, 0.8539], ["O", 0.7328, 0.3278, 0.4947], ["O", 0.2943, 0.2066, 0.5806], ["O", 0.7512, 0.9826, 0.1756], ["O", 0.963, 0.0426, 0.081], ["O", 0.9304, 0.4399, 0.8939], ["Al", 0.9601, 0.8302, 0.6519], ["Al", 0.805, 0.6831, 0.4325], ["Al", 0.3588, 0.6653, 0.2258], ["Si", 0.1903, 0.7539, 0.4092], ["O", 0.548, 0.8937, 0.5101], ["O", 0.9181, 0.7197, 0.54], ["O", 0.6718, 0.1941, 0.3027], ["Si", 0.2079, 0.9112, 0.9383], ["O", 0.4997, 0.3295, 0.1373], ["O", 0.1605, 0.0521, 0.9455], ["O", 0.3029, 0.8167, 0.4731], ["O", 0.0745, 0.2479, 0.0358], ["O", 0.7782, 0.0188, 0.8933], ["O", 0.8549, 0.3569, 0.3067], ["O", 0.5114, 0.5208, 0.7088], ["Al", 0.4488, 0.1993, 0.0629], ["Al", 0.6875, 0.0408, 0.3194], ["Al", 0.714, 0.8665, 0.7994], ["Al", 0.0692, 0.4731, 0.8293], ["O", 0.5519, 0.5378, 0.0407], ["O", 0.3468, 0.6527, 0.0751], ["O", 0.74, 0.7781, 0.325], ["O", 0.4621, 0.6635, 0.5445], ["O", 0.7804, 0.1373, 0.658], ["O", 0.0666, 0.5485, 0.6927], ["O", 0.1123, 0.6075, 0.9038], ["Al", 0.842, 0.7046, 0.1925], ["Al", 0.0069, 0.721, 0.9505], ["O", 0.2495, 0.4075, 0.0857], ["O", 0.6944, 0.6802, 0.1348], ["Al", 0.2648, 0.4626, 0.4052], ["Si", 0.2628, 0.0812, 0.5236], ["Al", 0.1413, 0.6852, 0.7619], ["Al", 0.0318, 0.9921, 0.421], ["Si", 0.2883, 0.3739, 0.9518], ["Si", 0.8955, 0.9783, 0.1859], ["O", 0.708, 0.566, 0.8586], ["O", 0.5498, 0.9649, 0.287]]}, "structure_after_r2scan": {"lattice_angstrom": [[11.106, 0.244, -0.124], [0.244, 11.235, -0.188], [-0.124, -0.188, 11.049]], "sites_fractional": [["O", 0.3502, 0.0397, 0.4129], ["Al", 0.9121, 0.4859, 0.044], ["O", 0.4957, 0.6945, 0.9074], ["O", 0.7456, 0.8025, 0.94], ["Al", 0.6593, 0.677, 0.9741], ["O", 0.3759, 0.5262, 0.2962], ["Al", 0.7763, 0.4197, 0.8599], ["O", 0.736, 0.0143, 0.4544], ["O", 0.5647, 0.8564, 0.082], ["Al", 0.8139, 0.4527, 0.5415], ["O", 0.2181, 0.7346, 0.2667], ["O", 0.4103, 0.8413, 0.7142], ["O", 0.1418, 0.0961, 0.4328], ["O", 0.9538, 0.9785, 0.563], ["O", 0.4629, 0.7648, 0.2856], ["O", 0.7277, 0.5861, 0.5282], ["O", 0.9432, 0.8378, 0.1853], ["O", 0.0056, 0.4449, 0.1591], ["Al", 0.0947, 0.2023, 0.889], ["Al", 0.974, 0.4578, 0.3196], ["O", 0.362, 0.2402, 0.942], ["O", 0.9698, 0.1727, 0.8066], ["O", 0.338, 0.459, 0.5548], ["O", 0.8019, 0.9002, 0.6716], ["O", 0.2958, 0.6356, 0.7161], ["Al", 0.0381, 0.5989, 0.546], ["Si", 0.4297, 0.5867, 0.9765], ["O", 0.1222, 0.7826, 0.621], ["Al", 0.6616, 0.5814, 0.7009], ["Al", 0.1101, 0.8423, 0.1998], ["O", 0.9232, 0.0397, 0.3147], ["Al", 0.4429, 0.8972, 0.3994], ["O", 0.3882, 0.3226, 0.3808], ["Al", 0.6104, 0.7936, 0.2249], ["Al", 0.6658, 0.9614, 0.9975], ["O", 0.3655, 0.4787, 0.9027], ["O", 0.9218, 0.6452, 0.055], ["Al", 0.2633, 0.8582, 0.6546], ["O", 0.2326, 0.0079, 0.6366], ["Si", 0.8054, 0.0121, 0.5786], ["O", 0.1727, 0.9826, 0.1994], ["O", 0.3522, 0.9115, 0.9925], ["O", 0.5411, 0.2713, 0.6101], ["Al", 0.4487, 0.8446, 0.8698], ["O", 0.8953, 0.6079, 0.3121], ["Al", 0.6341, 0.4222, 0.1138], ["O", 0.6467, 0.7411, 0.7069], ["Al", 0.0951, 0.1088, 0.106], ["O", 0.5731, 0.9288, 0.8564], ["Al", 0.4081, 0.307, 0.5428], ["Al", 0.8207, 0.1418, 0.8227], ["O", 0.7693, 0.4178, 0.0366], ["O", 0.1671, 0.6191, 0.4525], ["O", 0.1388, 0.4174, 0.329], ["O", 0.5558, 0.0793, 0.0469], ["Al", 0.4705, 0.3928, 0.2764], ["Al", 0.5216, 0.7837, 0.6129], ["O", 0.2125, 0.8391, 0.8219], ["O", 0.0785, 0.8518, 0.3806], ["O", 0.9853, 0.7737, 0.8018], ["O", 0.1177, 0.827, 0.0305], ["O", 0.7244, 0.2746, 0.8266], ["Al", 0.4645, 0.9772, 0.1232], ["Si", 0.7321, 0.3133, 0.3424], ["O", 0.7642, 0.431, 0.689], ["O", 0.3707, 0.1038, 0.1704], ["O", 0.1583, 0.2022, 0.2264], ["Si", 0.4013, 0.5693, 0.6376], ["O", 0.9582, 0.4747, 0.4888], ["O", 0.6338, 0.4213, 0.2842], ["Al", 0.6865, 0.2783, 0.6562], ["Al", 0.2562, 0.0943, 0.2855], ["Al", 0.1334, 0.3448, 0.1661], ["O", 0.1711, 0.3487, 0.8535], ["O", 0.7401, 0.3238, 0.4913], ["O", 0.2919, 0.219, 0.5758], ["O", 0.7462, 0.98, 0.1679], ["O", 0.9557, 0.0464, 0.0822], ["O", 0.9359, 0.4448, 0.8885], ["Al", 0.961, 0.8316, 0.6521], ["Al", 0.8047, 0.6822, 0.4344], ["Al", 0.359, 0.6641, 0.2255], ["Si", 0.1893, 0.7581, 0.4173], ["O", 0.5468, 0.8873, 0.5123], ["O", 0.9232, 0.7173, 0.54], ["O", 0.6739, 0.1935, 0.2949], ["Si", 0.2075, 0.912, 0.9507], ["O", 0.5071, 0.3269, 0.1311], ["O", 0.1586, 0.0521, 0.9525], ["O", 0.3011, 0.8258, 0.4792], ["O", 0.0704, 0.2499, 0.0359], ["O", 0.7698, 0.0178, 0.8901], ["O", 0.8605, 0.3505, 0.3021], ["O", 0.5204, 0.5165, 0.7074], ["Al", 0.4483, 0.1952, 0.066], ["Al", 0.6765, 0.0408, 0.3117], ["Al", 0.712, 0.8674, 0.798], ["Al", 0.0737, 0.4788, 0.8262], ["O", 0.5527, 0.5367, 0.0441], ["O", 0.3429, 0.6525, 0.0722], ["O", 0.7411, 0.7803, 0.3271], ["O", 0.4577, 0.658, 0.5449], ["O", 0.7749, 0.1336, 0.6581], ["O", 0.0735, 0.5536, 0.6903], ["O", 0.1175, 0.6114, 0.904], ["Al", 0.8463, 0.7077, 0.1949], ["Al", 0.0083, 0.7245, 0.9522], ["O", 0.2531, 0.3991, 0.0871], ["O", 0.6997, 0.6789, 0.1343], ["Al", 0.2701, 0.4663, 0.4011], ["Si", 0.2574, 0.091, 0.5283], ["Al", 0.1502, 0.6886, 0.763], ["Al", 0.0255, 0.9985, 0.4252], ["Si", 0.2917, 0.3678, 0.9501], ["Si", 0.8914, 0.9813, 0.1847], ["O", 0.7119, 0.5686, 0.8605], ["O", 0.5416, 0.9623, 0.2816]]}, "run_times": ["r²SCAN and HSE06 on the channel's crystal in our DFT code (8 atoms): 26 s on 16 vCPUs (Intel Xeon).", "melt and quench of the insulator on the channel with PET-MAD, 10 runs (234 atoms): 831 to 1,575 s each on 16 vCPUs (AMD EPYC, Intel Xeon).", "r²SCAN relaxation of the stack in our DFT code, 10 runs (234 atoms): 92 to 159 s each on 16 vCPUs (AMD EPYC, Intel Xeon).", "melt, quench and vibrations of the glass with PET-MAD, on its energy's gradient, 6 runs (117 atoms): 5,749 to 5,872 s each on 4 vCPUs (AMD EPYC).", "r²SCAN relaxation of the glass in our DFT code, 6 runs (117 atoms): 71 to 146 s each on 16 vCPUs (AMD EPYC).", "levels of the glass in our DFT code, once with HSE06 and twice with dielectric-dependent PBE0, 6 runs (117 atoms): 137 to 496 s each on 16 vCPUs (AMD EPYC, Intel Xeon)."]}